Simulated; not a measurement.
{"formula": "YNbO4", "space_group": "I4_1/amd", "property": "lattice thermal conductivity", "of": {"temperature_K": 300}, "method": {"name": "the phonons' Boltzmann equation with three-phonon, four-phonon and isotope scattering, and wave-like tunnelling between branches, on forces from r²SCAN", "program": "The DFT code, phono3py 4.13 and FourPhonon 1.3, with our own scripts for the force constants", "known_error": "In our test of r²SCAN near 300 K on 7 crystals with such strongly damped phonons, it was typically a factor of 1.4 from the measured value, and mostly too low."}, "notes": ["The crystal is taken as perfectly ordered, and any mixing of its elements on one kind of site, as in a solid solution, would usually lower the conductivity, and greatly if their masses differ widely.", "The conductivity is a mean over directions, for the perfect lattice as it is at 0 K, whether or not that survives to this temperature.", "The force constants were fitted to the forces in 76 randomly displaced supercells, with Born charges found by perturbation theory with r²SCAN.", "The strongest bonds set the cubic forces' share, which says little of a loosely held atom.", "The carriers' medians are weighted by the heat that each mode carries, and that of the free path needn't be the product of the other two. These medians follow whichever modes still carry the heat, so more scattering can raise them.", "Branches are counted from the lowest at each wavevector.", "The phonons' mesh has 686 wavevectors, and a listed mode's share of the heat is that of all its equivalent wavevectors together. The modes nearest Γ also stand for the longer waves that the mesh misses, so their shares, and those of the lowest frequencies, depend on the mesh.", "Tunnelling between branches is in the conductivity, and is left out of the shares of the heat and of the medians.", "Wavevectors q are in the reciprocal axes of the conventional cell.", "The remaining notes are on the crystal's structure and ground state.", "In a wide-gap oxide of Ti, V, Nb, Ta, Mo or W, the gap in r²SCAN is typically 0 to 15% below the measured edge of absorption, by our tests."], "caution": "Some of these results are doubtful; see the notes after them.", "values": {"conductivity_W_per_m_K": 3.4, "conductivity_by_axis_W_per_m_K": {"a": 3.2, "b": 3.2, "c": 3.6}, "isotopically_pure_conductivity_W_per_m_K": 3.4, "conductivity_in_100_nm_grains_W_per_m_K": 2.9, "conductivity_by_axis_within_one_100_nm_grain_W_per_m_K": {"a": 2.7, "b": 2.7, "c": 3.2}, "frequency_below_which_heat_is_carried_in_100_nm_grains_cm-1": {"50%": 97, "90%": 271}, "percent_of_heat_by_the_lowest_three_branches_in_100_nm_grains": 52, "lattice_thermal_diffusivity_mm2_per_s": 1.5, "isochoric_heat_capacity_MJ_per_m3_K": 2.2, "heat_carriers": {"median_free_path_nm": 6.3, "median_speed_km_per_s": 2.8, "median_lifetime_ps": 2.2, "percent_of_heat_capacity_that_carries_half_the_heat": 2.4}, "frequency_below_which_heat_is_carried_cm-1": {"50%": 76, "90%": 245}, "percent_of_heat_by_frequency_cm-1": {"0 to 50": 26, "50 to 100": 33, "100 to 150": 20, "150 to 200": 9, "200 to 250": 3, "250 to 300": 2, "300 to 350": 3, "over 350": 4}, "percent_of_heat_by_branch": {"1": 23, "2": 19, "3": 18, "4": 4, "5": 3, "6": 3, "7 to 36": 31}, "modes_that_carry_the_most_heat": [{"branch": 1, "at": "q = (1/7, 0, 0)", "equivalent_wavevectors": 4, "frequency_cm-1": 14, "speed_km_per_s": 2.0, "lifetime_ps": 110, "percent_of_heat": 4.0}, {"branch": 3, "at": "q = (1/7, 0, 0)", "equivalent_wavevectors": 4, "frequency_cm-1": 46, "speed_km_per_s": 6.7, "lifetime_ps": 10, "percent_of_heat": 3.9}, {"branch": 3, "at": "q = (1/7, 1/7, 0)", "equivalent_wavevectors": 4, "frequency_cm-1": 55, "speed_km_per_s": 5.8, "lifetime_ps": 12, "percent_of_heat": 2.9}, {"branch": 3, "at": "q = (1/7, 0, 1/7)", "equivalent_wavevectors": 8, "frequency_cm-1": 64, "speed_km_per_s": 6.3, "lifetime_ps": 4.2, "percent_of_heat": 2.6}, {"branch": 2, "at": "q = (1/7, 0, 1/7)", "equivalent_wavevectors": 8, "frequency_cm-1": 40, "speed_km_per_s": 4.1, "lifetime_ps": 9.8, "percent_of_heat": 2.5}, {"branch": 3, "at": "q = (0, 0, 1/7)", "equivalent_wavevectors": 2, "frequency_cm-1": 54, "speed_km_per_s": 7.4, "lifetime_ps": 7.5, "percent_of_heat": 2.0}, {"branch": 2, "at": "q = (2/7, 1/7, 0)", "equivalent_wavevectors": 8, "frequency_cm-1": 48, "speed_km_per_s": 4.5, "lifetime_ps": 7.0, "percent_of_heat": 1.7}, {"branch": 1, "at": "q = (1/7, 0, 1/7)", "equivalent_wavevectors": 8, "frequency_cm-1": 24, "speed_km_per_s": 2.5, "lifetime_ps": 16, "percent_of_heat": 1.6}], "heat_capacity_weighted_anharmonic_linewidth_percent_of_frequency": 4.4, "cubic_forces_at_classical_thermal_displacements_percent_of_harmonic": 14, "four_phonon_percent_of_heat_carrying_phonons_scattering": 12, "tunnelling_percent_of_conductivity": 16}, "structure": {"origin_choice": 2, "cell": {"a": 7.246, "c": 6.661}, "sites": [["Y", "4a", 0, 0.75, 0.125], ["Nb", "4b", 0, 0.25, 0.375], ["O", "16h", 0, 0.0583, 0.1933]], "relaxed_in": "r²SCAN", "starting_structure": "a calculated one from the Alexandria database"}, "ground_state": {"method": "r²SCAN", "program": "dft", "energy_above_hull_meV_per_atom": 121, "magnetic_order": "none"}, "notes_on_the_results": {"notes": ["The conductivity would be 12% higher without four-phonon scattering, and unchanged in the relaxation-time approximation.", "Our own correction for the longest sound waves, which phono3py's mesh samples poorly, gives 9% of the conductivity.", "The grains' walls are taken to scatter every phonon. The conductivity in grains includes 0.53 W/(m K) of tunnelling, which was calculated again with the walls' scattering added to the modes' widths. The values by axis within one grain include tunnelling.", "Tunnelling isn't calculated again for the mean values without four-phonon scattering and with one isotope of each element, but is held at 0.52 W/(m K).", "By the fitted force constants, the lowest optical mode at Γ is 85 cm⁻¹, moving the atoms mostly perpendicular to c, with 100% of its kinetic energy on O; and the lowest mode of the waves that double the cell, at the zone-boundary point q = (0, 0, 1), is 55 cm⁻¹, moving the atoms mostly perpendicular to c, with 48% of its kinetic energy on Nb, 33% on Y and 19% on O. A mode can be low because its atoms are heavy, so these shares needn't show which atom is held most loosely.", "At 300 K its phonons are strongly damped. Heat then also shifts their frequencies, which is left out, and can change the value by a third or more.", "A separate calculation of its harmonic spectrum, by frozen waves, found no imaginary mode at its own wavevectors.", "The remaining notes are on the crystal's structure and ground state.", "The crystal lies 121 meV per atom above another structure of this formula, a measured one (COD 1530910) in space group C2/c."]}, "run_times": {"this_property": ["Drawing of randomly displaced supercells: 2 s on 4 vCPUs (AMD EPYC).", "r²SCAN single point, 66 runs: from 11 s (36 atoms, 4 k-points) to 32 s (48 atoms, 2×2×2 k-mesh) on 4 vCPUs (Intel Xeon), summing to 24 min.", "r²SCAN single point, 14 runs (60 atoms): from 10 s to 22 s (both of those: 2×2×2 k-mesh) on 16 vCPUs (Intel Xeon), summing to 3.7 min.", "r²SCAN DFPT permittivity and Born charges with their ground state (12 atoms, 4×4×4 k-mesh, further k-points of its own for the field's response): 8 s on 16 vCPUs (Intel Xeon).", "phono3py and FourPhonon, phonon Boltzmann transport with three-phonon scattering and randomly sampled four-phonon processes, after a fit of force constants to given forces (12 atoms, 686 three-phonon q-points): 2.6 min on 16 vCPUs (Intel Xeon).", "Together these used 3.3 vCPU-hours."]}}